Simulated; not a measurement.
{"property": "formation energy and charge levels of a defect in a 2D semiconductor or insulator", "host": "monolayer PtSe₂ (1T)", "formula": "PtSe2", "defect": "Pt on a site of Se", "symbol": "Pt_Se", "series": ["Atoms on a site of Se, in monolayer PtSe₂, with what is put in changing", "Monolayers with Pt on the site of an anion, with the host changing"], "method": "Plane-wave PAW DFT in our DFT code, on a free-standing monolayer that repeats only in its plane, with no symmetry and no vibrations. r²SCAN+rVV10 made 61 rough relaxations in a cell of 36 sites at one k-point, from different sites, remade bonds, random moves and net spins, and from the lowest neutral shapes among 120 relaxations in the learned potential PET-MAD and in another. r²SCAN+rVV10 relaxed the lowest few at each charge in the main cell of 75 sites at Γ, and HSE06, which has no dispersion here, relaxed the lowest few of those, and each charge's shape at the next. r²SCAN+rVV10 also tried HSE06's lowest. rev-vdW-DF2 relaxed only r²SCAN+rVV10's lowest, or failing that HSE06's. Each of these three functionals has its own lattice, which is held. Forces were brought under 0.025 eV/Å. The charges from −2 to +2 were tried. The screened hybrid is a single point on HSE06's structure. It is r²SCAN with a share of exact exchange that follows the sheet's calculated screening, from 6% at short range to 100% at long range. Spin–orbit coupling is only in the values that name it, which are single points with any moment along the normal. Each listed charge's lowest state in the main cell was tested by our DFT code's search for lower electronic states. A charged cell is corrected to a lone defect by our own form of the dielectric-slab correction (after Komsa and others, Phys. Rev. X 4, 031044), with r²SCAN+rVV10's static polarisabilities and the far atoms' potentials.", "lab_check_and_known_error": "This kind missed its lab check for levels, sites and ionisation energies, and passed it for the type of doping. The levels were measured by tunnelling in Mo and W dichalcogenides on substrates, while these sheets are free, and are themselves uncertain by 0.1 to 0.35 eV. With spin–orbit shifts added, HSE06's one-electron levels missed 21 measured depths by 0.30 eV on average (14% of the gap, against a mark of 10%), mostly by being shallower, and ordered 87% of clearly different pairs rightly. Its charge transition levels missed 12 by 0.29 eV (15%), the screened hybrid's by 0.27 (14%), and both ordered only 55% rightly. HSE06 had the measured type of doping in 24 of 26 cases, and the site, shape or spin in 10 of 14, some of them measured on thicker crystals, and two hosts' ionisation energies missed by 3% on average. Before doubtful measurements were set aside those were 25 of 29, 10 of 15 and, for three hosts, 6%. No formation energy was checked against a measurement. In r²SCAN+rVV10, and mostly in Mo and W dichalcogenides, a cell about twice as large moved formation energies and levels by 0.02 eV on average (under 1% of the mean energy or gap), though a shallow carrier's can move by 0.2. In that functional VASP repeated 49 formation energies to 0.02 eV on average (0.7% of their mean size), and 99 levels to under 0.01 eV (0.3% of the gap). In 59 cases from across this kind, a search with three times the starts found an HSE06 state that was over 0.1 eV lower (4% of a typical gap) at 10 of 195 charges, by up to 0.85 eV, though at none in a Mo or W dichalcogenide.", "definitions": "A defect counts as named while its guests stay near their sites and no other atom leaves its own by most of a bond. Other defects of the same atoms, such as swaps, weren't searched in full. Charge transition levels are thermodynamic, between the lowest shapes and spins found at each charge, and include the weakly screened energy of charging a sheet in vacuum. Of the band gaps, only the screened hybrid's and G₀W₀'s have that energy too, so a level just beyond another method's edge (a negative depth) can be inside a free sheet's gap. The screened hybrid's depths can be a few tenths of an eV too large, as its gap is mostly wider than G₀W₀'s and lacks spin–orbit coupling. A substrate or a dielectric would narrow the gap, and make donors and acceptors shallower. A carrier spreads over the cell if its mean weight on the outer half of the atoms is over 60% of that on all. A charge that is only such a carrier isn't counted, and a method that doesn't hold a charge has no value for its levels. A defect that is positive at mid-gap acts as a donor, and one that is negative as an acceptor, while a neutral one may still be a deep trap. There two charges are given where a level lies within 0.1 eV, and a neutral defect's spread carrier counts as given up. The screening length is 2π times the in-plane polarisability. One-electron levels are Kohn–Sham eigenvalues above that method's valence band, aligned by the far atoms with no charge correction. They're among the ten bands on either side of the last filled one, less those that spread over the cell. Without spin or spin–orbit coupling each holds two electrons. HSE06's solid reservoirs have r²SCAN+rVV10's cells, which are scaled to its own minimum unless they hold layers, chains or molecules. In a limit that is rich in one of the host's elements, the monolayer sets the other's, and no further compound is considered. A method in which the monolayer is unstable against its elements has no such limits. Heights count from the bent sheet, and nearest atoms are in Å from the defect's middle, with z along the normal. Moments are Hirshfeld's. A small v is a vacancy.", "notes": ["HSE06 suits metals poorly, so its formation energies that rest on metallic Pt are less sure, though the levels don't rest on that. In HSE06, r²SCAN+rVV10 and rev-vdW-DF2 that metal has a cohesion of about 4.9, 6.1 and 5.9 eV an atom.", "At the charge +2, r²SCAN+rVV10 didn't hold a further hole at the defect.", "At the charge +1, r²SCAN+rVV10 didn't hold a further hole at the defect.", "At the charge -2, r²SCAN+rVV10 didn't hold a further electron at the defect."], "host_values": {"lattice_constants_Å": {"HSE06": [3.692], "r²SCAN+rVV10": [3.684], "rev-vdW-DF2": [3.719]}, "bonds_in_HSE06_Å": {"Pt–Se": [2.5]}, "band_gap_eV": {"HSE06": 1.98, "screened hybrid": 2.47, "r²SCAN+rVV10": 1.57, "rev-vdW-DF2": 1.3, "r²SCAN+rVV10 with spin–orbit coupling": 1.4, "G₀W₀ from r²SCAN, on HSE06's structure": 2.35}, "valence_band_from_the_vacuum_eV": {"HSE06": -6.13, "screened hybrid": -6.44, "r²SCAN+rVV10": -5.95, "rev-vdW-DF2": -5.86, "r²SCAN+rVV10 with spin–orbit coupling": -5.75}, "static_screening_length_in_r²SCAN+rVV10_Å": 45.9, "formation_energy_eV_per_formula_unit": {"HSE06": -1.55, "r²SCAN+rVV10": -1.06, "rev-vdW-DF2": -0.88}}, "formation_energy_when_neutral_eV": {"caution": "Some of these results are doubtful; see the notes after them.", "from fcc Pt and solid Se (P3_121)": {"HSE06": 1.72, "r²SCAN+rVV10": 2.0, "rev-vdW-DF2": 1.82}, "Pt-rich": {"HSE06": 0.95, "r²SCAN+rVV10": 1.47, "rev-vdW-DF2": 1.38}, "Se-rich": {"HSE06": 3.28, "r²SCAN+rVV10": 3.07, "rev-vdW-DF2": 2.7}, "notes_on_the_results": {"caution": ["The defect overlaps its images, so this value depends on the cell's size. In r²SCAN+rVV10 it moves by +0.22 eV from Γ to the zone's boundary."]}}, "charge_with_the_Fermi_level_at_mid_gap": {"HSE06": "0", "screened hybrid": "0", "r²SCAN+rVV10": "0", "rev-vdW-DF2": "0"}, "charges_stable_within_the_gap": {"HSE06": [0], "screened hybrid": [0]}, "charge_transition_levels": [{"transition": "(0/-1)", "from_the_vacuum_eV": {"HSE06": -3.93, "screened hybrid": -3.97}, "above_the_valence_band_eV": {"HSE06": 2.2, "screened hybrid": 2.48}, "below_the_conduction_band_eV": {"HSE06": -0.22, "screened hybrid": 0.0}}], "agreement_of_the_methods": "HSE06, r²SCAN+rVV10 and rev-vdW-DF2 agree on the sign of the formation energy from the elements, and span 0.28 eV, or 14% of the largest. HSE06, screened hybrid, r²SCAN+rVV10 and rev-vdW-DF2 agree on its charge at mid-gap. From the vacuum, the 2 functionals' (0/-1) levels span 0.04 eV, or 2% of HSE06's gap.", "states": [{"charge": 0, "method": "HSE06", "net_spin_μB": 0, "structure": "One Pt lies 0.09 Å outwards from a site of Se, with 3 Pt at 2.55 Å.", "Bader_charges_e": ["Pt -0.09"], "one_electron_levels_in_the_gap_eV": {"HSE06": [], "r²SCAN+rVV10 with spin–orbit coupling": []}, "nearest_atoms": ["Pt 0.00 0.00 1.35", "Pt 0.00 -2.12 -0.07", "Pt -1.84 1.06 -0.07", "Pt 1.84 1.06 -0.07", "Se 1.84 -1.06 -1.35", "Se 0.00 2.13 -1.35", "Se -1.84 -1.06 -1.35", "Se 1.83 -3.16 1.28", "Se -1.83 -3.16 1.28", "Se -1.82 3.16 1.28", "Se 3.65 0.00 1.28", "Se 1.82 3.16 1.28", "Se -3.65 0.00 1.28"]}, {"charge": -1, "method": "HSE06", "net_spin_μB": 1, "structure": "One Pt lies 0.11 Å outwards and 0.08 Å sideways from a site of Se, with 3 Pt at 2.55 (×2) and 2.63 Å.", "largest_moments_μB": ["Pt 0.26", "Pt 0.24", "Se 0.17"], "Bader_charges_e": ["Pt -0.10"], "one_electron_levels_in_the_gap_eV": {"HSE06": ["1.54: up, filled, 52% on Pt, 48% on Se", "0.09: down, filled, 73% on Se, 27% on Pt"]}, "charge_correction_eV": 0.73, "nearest_atoms": ["Pt 0.00 0.00 1.36", "Pt -1.90 1.10 -0.08", "Pt -0.05 -2.10 -0.08", "Pt 1.80 1.09 -0.08", "Se -0.06 2.15 -1.35", "Se -1.89 -1.02 -1.35", "Se 1.79 -1.03 -1.35", "Se 1.77 -3.12 1.28", "Se 3.59 0.03 1.27", "Se 1.75 3.19 1.26", "Se -1.89 -3.11 1.26", "Se -1.91 3.20 1.23", "Se -3.73 0.06 1.23"]}], "run_times": ["r²SCAN+rVV10 single point in our DFT code (36 atoms): 16 s on 4 vCPUs (AMD EPYC).", "r²SCAN+rVV10 rough relaxations of the search, up to eight in turn, in our DFT code, 15 runs (36 atoms): 25 to 801 s each on 4 vCPUs (AMD EPYC, Intel Xeon).", "relaxations with a learned potential, and not DFT (36 atoms): 8 s on one shared H100.", "relaxations with the learned potential PET-MAD, and not DFT (36 atoms): 45 s on 16 vCPUs (AMD EPYC).", "r²SCAN+rVV10 single point in our DFT code, 3 runs (75 atoms): 29 to 36 s each on 16 vCPUs (AMD EPYC).", "r²SCAN+rVV10 relaxation in our DFT code, 7 runs (75 atoms): 40 to 207 s each on 16 vCPUs (AMD EPYC).", "HSE06 single point in our DFT code (75 atoms): 15 s on one H200.", "HSE06 relaxation in our DFT code (75 atoms): 63 s on 16 vCPUs (AMD EPYC).", "HSE06 relaxation in our DFT code, 2 runs (75 atoms): 11 to 23 s each on one H100.", "HSE06 search for a lower electronic state in our DFT code (75 atoms): 33 s on one H200.", "r²SCAN+rVV10 search for a lower electronic state in our DFT code (75 atoms): 224 s on 16 vCPUs (AMD EPYC).", "screened hybrid single point in our DFT code (75 atoms): 23 s on one H200.", "screened hybrid single point with a search for a lower electronic state in our DFT code (75 atoms): 34 s on one H200.", "rev-vdW-DF2 single point in our DFT code (75 atoms): 21 s on 16 vCPUs (AMD EPYC).", "rev-vdW-DF2 relaxation with a search for a lower electronic state in our DFT code, 2 runs (75 atoms): 35 to 198 s each on 16 vCPUs (AMD EPYC, Intel Xeon).", "r²SCAN+rVV10 spin–orbit single point in our DFT code (75 atoms): 12 s on one H100.", "r²SCAN+rVV10 spin–orbit single point with a search for a lower electronic state in our DFT code (75 atoms): 16 s on one H200.", "HSE06 search for a lower electronic state in our DFT code (75 atoms): 30 s on one H100.", "screened hybrid single point with a search for a lower electronic state in our DFT code (75 atoms): 95 s on one H100."]}